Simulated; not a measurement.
{"compound": "Fe(C6H5O)(C5H5)", "formula": "C11H10FeO", "g_per_mol": 214.0, "ligands_with_charges_guessed_from_their_bond_lengths": {"C6H5O": "[O-]C=C1C=CC=C1, bound by 5 C", "C5H5": "c1cc[cH-]c1, bound by 5 C"}, "crystal": "The start is a measured structure (at 293 K, Lousada et al., 2008, doi:10.1021/jp7107818; COD 1504360). As it's used here, it's in P2_12_12_1 and is made of molecules, with 4 C11H10FeO in a primitive cell.", "method": "Plane-wave PAW DFT in VASP 6.6.1, at 520 eV, without spin–orbit coupling. rev-vdW-DF2 relaxed the crystal, with its cell and in its starting symmetry unless a mode at Γ proved clearly unstable, and the free molecule. r²SCAN-D4, r²SCAN+rVV10 and, in all but the dearest crystals, PBE0-D4 are single points on those structures. The compound is taken to stay this crystal and to evaporate whole: melting, other crystal forms, the loss of a ligand and decomposition weren't calculated, so a value doesn't show that it can be sublimed. Each molecule is in a cube that keeps it over 9 Å from its images, with a dipole correction. The crystal's k-mesh is 2×2×2 for its energies, in a primitive cell of 7.6×10.2×10.9 Å. PBE0's exact exchange is cut off at 7 Å in both phases. No larger or smaller molecule was tried in the vapour. Every method shares rev-vdW-DF2's harmonic vibrations. The crystal has no thermal expansion or disorder, which overstates the entropy of sublimation and the pressure. The gas is ideal, with one conformer and any mirror image. Above its melting point the real pressure is the liquid's, which is lower. The vibrations come from finite differences, of 0.015 Å in the gas and 0.015 Å in the crystal, in a cell of 184 atoms at one k-point, with Phonopy and no dipole–dipole correction. Imaginary modes count as real, and none as under 8 cm⁻¹. By our own approximation, each group that can turn has a weak further spring, so that its entropy tends to a free rotor's and doesn't grow without limit.", "known_errors": ["In a check against measurements, rev-vdW-DF2 met our marks for enthalpies and temperatures, but missed our mark for changes between like compounds. They're mostly halides, carbonyls, cyclopentadienyls and β-diketonates, with no amide or alkoxide. Some vibrations, single points and gases' shapes were redone after its first scores.", "On 69 measured crystals the enthalpy's mean error was 13% in rev-vdW-DF2, 13% in r²SCAN-D4, 19% in r²SCAN+rVV10 and 11% in PBE0-D4, with biases of +8%, +3%, +17% and +3%. Part of that is the measurements', as two of one compound differ by 13% on average, in the 39 that have several. In rev-vdW-DF2 the change between 92 like pairs was off by 14 kJ/mol (81% of its mean size), with the right sign in 40 of the 53 changes of 10 kJ/mol or more.", "On 29, the kelvins at which a measured pressure is reached were off by 8%, 12%, 8% and 12%, in that order of methods, and the pressures by a mean 1.0, 1.6, 1.0 and 1.7 powers of ten. For the 16 metal-organics, hypothetical packings included, log10 of the calculated pressure over the measured one averaged +1.2, +1.9, +0.1 and +2.4, and 9 M(acac)3's entropies of sublimation were 12 to 20% too high, which r²SCAN+rVV10's high enthalpies offset.", "Hypothetical packings were off by 24% in 25 enthalpies and 15% in 6 temperatures, in rev-vdW-DF2. The worst temperature, ZrBr4's, was off by -44%.", "A second DFT program, our DFT code, repeated 44 early crystals' static energies on the same structures. It differed by a mean 1.5% in r²SCAN+rVV10, but was always lower in rev-vdW-DF2: by 4 to 7% for compounds with carbon, and by up to 18% for halides.", "In small crystals, 680 eV (six tested) or finer grids (five) moved the static energies by 0.6% at most. Another 3 Å on the least vacuum and the mesh's least repeat (eleven) moved them by up to 0.3%, or 2% in SbI3. A larger cell for the vibrations moved six crystals' entropies by up to 1.6%, and their lowest optical modes by up to 7%, but in 39 whose first cell had forces of over 0.04 eV/Å it moved the entropy by up to 6%, and in 17 of those a low mode by 10 to 58%. ", "For a random 30 early molecules of over 35 atoms, a longer search of the gas's shapes, from another seed, gained at most 0.6 kJ/mol (0.3% of the static energy). "], "spin": {"net_unpaired_electrons": "0", "about": "No other spin of the crystal's own molecule was calculated."}, "sublimation": [{"change": "Fe(C6H5O)(C5H5), crystal → Fe(C6H5O)(C5H5), gas", "static_energy_kJ_per_mol": {"rev-vdW-DF2": 98.7, "r²SCAN-D4": 91.9, "r²SCAN+rVV10": 105.2, "PBE0-D4": 88.3, "range": "16.9 kJ/mol, 18% of their mean size"}, "enthalpy_at_298_K_kJ_per_mol": {"rev-vdW-DF2": 92.5, "r²SCAN-D4": 85.7, "r²SCAN+rVV10": 99.0, "PBE0-D4": 82.1, "range": "16.9 kJ/mol, 19% of their mean size"}, "entropy_at_298_K_and_1_bar_J_per_mol_K": 205, "zero_point_change_kJ_per_mol": -4.1}], "vapour_pressure_over_the_crystal": {"°C": [25, 75, 125], "log10_Pa": {"r²SCAN-D4": [0.7, 2.9, 4.4], "r²SCAN+rVV10": [-1.6, 0.9, 2.7], "PBE0-D4": [1.3, 3.4, 4.9]}, "K_at_which_it_is_133_Pa_(1_Torr)": {"rev-vdW-DF2": 356, "r²SCAN-D4": 329, "r²SCAN+rVV10": 381, "PBE0-D4": 316, "range": "65 K, 19% of their mean size"}}, "parts_of_the_first_static_energy_kJ_per_mol": {"parting_the_rigid_molecules_in_rev-vdW-DF2": 100.4, "their_relaxing_in_the_gas_in_rev-vdW-DF2": -1.7, "the_D4_term_of_r²SCAN-D4": 50.7, "the_D4_term_of_PBE0-D4": 85.3}, "in_rev-vdW-DF2": {"mean_bonds_Å": {"measured": {"Fe–C": 2.025}, "relaxed_crystal": {"Fe–C": 2.038}, "gas": {"Fe–C": 2.036}}, "crystal": {"density_g_per_cm3": 1.674, "short_contacts_between_molecules_Å": {"C···H": 2.68, "O···H": 2.46, "H···H": 2.27, "Fe···C": 4.33}, "lowest_optical_modes_at_Γ_cm-1": "32 33 41 43 48 50 51 52 55 60 64 65", "space_group": "P2_12_12_1", "hall_symbol": "P 2ac 2ab", "cell_Å_and_degrees": [7.637, 10.176, 10.927, 90.0, 90.0, 90.0], "fractional_sites": "Fe 0.2746 0.1129 0.7155; O 0.2727 0.3684 0.9672; C 0.3760 0.2857 0.9256; C 0.0111 0.0897 0.7396; C 0.1050 0.0376 0.8423; C 0.0689 0.0210 0.6324; C 0.2221 0.9380 0.7990; C 0.1990 0.9274 0.6691; C 0.5056 0.1472 0.6251; C 0.3739 0.2396 0.5872; C 0.5266 0.1583 0.7545; C 0.3121 0.3090 0.6926; C 0.4083 0.2600 0.7970; H 0.4558 0.2232 0.9887; H 0.9161 0.1694 0.7428; H 0.0933 0.0706 0.9365; H 0.0222 0.0373 0.5395; H 0.3155 0.8826 0.8537; H 0.2698 0.8604 0.6096; H 0.5750 0.0779 0.5665; H 0.3256 0.2521 0.4942; H 0.6147 0.1019 0.8128; H 0.2092 0.3830 0.6955"}, "gas": {"Fe(C6H5O)(C5H5)": {"search": "The learned potential OrbMol-v2 relaxed 24 shaken starts, with any groups turned, and no other isomer tried. DFT relaxed the shape that it has in the crystal's start, and the potential's lowest. They ended within 0.3 kJ/mol. One ring was then turned halfway to its next atom and it was relaxed again, which gained under 0.3 kJ/mol, if anything.", "ligand_atoms_at_bonding_distance": "Fe has 10 C", "dipole_D": 4.07, "symmetry_within_0.3_Å": {"symmetry_number": 1, "is_chiral": true}, "lowest_modes_cm-1": "38 73 156 177 192 223 318 375 394 456 494 511", "structure_Å": "Fe -0.337 0.140 -0.250; O 2.585 -1.350 1.666; C 1.880 -0.348 1.754; C -0.942 1.236 -1.854; C -0.884 -0.157 -2.185; C 0.366 1.646 -1.435; C 0.459 -0.609 -1.971; C 1.230 0.505 -1.511; C -1.716 0.480 1.219; C -1.697 -0.909 0.859; C -0.404 0.848 1.645; C -0.376 -1.411 1.062; C 0.433 -0.328 1.562; H 2.331 0.651 1.992; H -1.828 1.866 -1.890; H -1.720 -0.770 -2.515; H 0.648 2.641 -1.098; H 0.824 -1.625 -2.105; H 2.280 0.476 -1.227; H -2.575 1.143 1.149; H -2.540 -1.473 0.465; H -0.082 1.835 1.970; H -0.015 -2.417 0.863"}}}, "run_times": ["r²SCAN single point on a molecule, to choose its spin, in VASP (23 atoms): 68 s on 16 vCPUs (AMD EPYC).", "rev-vdW-DF2 relaxation of a crystal and its cell in VASP (92 atoms): 1,043 s on 16 vCPUs (AMD EPYC).", "rev-vdW-DF2 force constants of a crystal by finite differences in VASP, 3 runs (184 atoms): 3,879 to 4,093 s each on 16 vCPUs (AMD EPYC).", "phonons and free energies from the force constants, in Phonopy (92 atoms): 5 s on 4 vCPUs (Intel Xeon).", "single points on a crystal, up to r²SCAN+rVV10, in VASP (92 atoms): 283 s on 16 vCPUs (AMD EPYC).", "single points on a crystal, up to PBE0, in VASP (92 atoms): 2,419 s on 16 vCPUs (AMD EPYC).", "rev-vdW-DF2 single point on a molecule in its crystal's shape, in VASP (23 atoms): 82 s on 16 vCPUs (AMD EPYC).", "a search of a molecule's shapes, with the learned potential OrbMol-v2 (23 atoms): 54 s on 8 vCPUs (AMD EPYC).", "rev-vdW-DF2 relaxation of a molecule in VASP, 3 runs (23 atoms): 504 to 1,648 s each on 16 vCPUs (AMD EPYC).", "rev-vdW-DF2 force constants of a molecule by finite differences in VASP, 3 runs (23 atoms): 1,234 to 1,749 s each on 16 vCPUs (AMD EPYC).", "single points on a molecule, up to r²SCAN+rVV10, in VASP (23 atoms): 269 s on 16 vCPUs (AMD EPYC).", "single points on a molecule, up to PBE0, in VASP (23 atoms): 145 s on 16 vCPUs (AMD EPYC)."]}